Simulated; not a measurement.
{"series": "CCHCHCHCHC* → CCHCHCCHC* + H*, on the clean faces of conductors", "what_changes": "the face", "about": "These values are gathered from the members' own records, and the series may have further members that aren't given here. A pair of members is compared in the methods that have both. The methods disagree on it if two put it in opposite orders, each by more than any stated margin, and it's otherwise too close to tell if one is within that margin. Signs are counted likewise. A percentage is null where the mean size is within the margin. Agreement between methods doesn't show that they're right.", "quantities": [{"quantity": "the reaction's energy, in eV", "methods_and_checks": ["Plane-wave PAW DFT. rev-vdW-DF2 made the structures and vibrations, from starts that learned potentials proposed, and r²SCAN+rVV10, optB88-vdW and RPBE are single points on those structures. optB88-vdW is close kin to rev-vdW-DF2, so their agreement shows little, and RPBE has no dispersion, so it binds large fragments too weakly. A star marks what is adsorbed. Each fragment is alone in its cell on a clean face, where a film that grows is crowded and rough. Energies are electronic, with no zero-point energy unless they say so. Against 9 binding energies of H, O and small molecules on Ru, Rh and Ir, derived from measurements, the mean absolute error was 0.33 eV (29% of the mean size) in rev-vdW-DF2, 0.49 (43%) in r²SCAN+rVV10, 0.33 (29%) in optB88-vdW and 0.29 (25%) in RPBE. In rev-vdW-DF2, all of them were too strong. RPBE's error is mostly that of NH₃ and two alkanes, which it binds too weakly or not at all. In rev-vdW-DF2, 7 differences between them of over 0.2 eV (0.61 on average) were 25% off, and 100% had the right sign. So rev-vdW-DF2 missed our pass mark (0.2 eV and 25%, with differences under 50% off and 85% right in sign). Trends between faces are barely tested. No measured case had a halogen, a precursor or a large ligand, or was on Mo or a compound."], "members": [{"member": "C54-TiSi₂(111)", "note": "CCHCHCCHC* moves an atom of the slab by 0.77 Å, so it doesn't simply lie on the face as that was cut.", "rev-vdW-DF2": -0.14, "r²SCAN+rVV10": -0.15, "optB88-vdW": 0.03, "RPBE": 0.29}, {"member": "Rh(111)", "rev-vdW-DF2": 0.15, "r²SCAN+rVV10": 0.08, "optB88-vdW": 0.28, "RPBE": 0.29}, {"member": "Ru(0001)", "rev-vdW-DF2": -0.29, "r²SCAN+rVV10": -0.29, "optB88-vdW": -0.17, "RPBE": -0.18}, {"member": "Ru(10-11)", "rev-vdW-DF2": -0.48, "r²SCAN+rVV10": -0.53, "optB88-vdW": -0.44, "RPBE": -0.46}, {"member": "RuAl(110)", "rev-vdW-DF2": 0.08, "r²SCAN+rVV10": 0.05, "optB88-vdW": 0.08, "RPBE": 0.22}, {"member": "tetragonal MoSi₂(110)", "rev-vdW-DF2": 0.17, "r²SCAN+rVV10": 0.3, "optB88-vdW": 0.16, "RPBE": 0.19}], "agreement": {"margin": 0.05, "all methods but RPBE": {"on_each_member's_sign": {"agree": 4, "disagree": 0, "too_close_to_tell": 2}, "on_each_pair's_order": {"agree": 12, "disagree": 1, "too_close_to_tell": 2}}, "all methods": {"on_each_member's_sign": {"agree": 4, "disagree": 1, "too_close_to_tell": 1}, "on_each_pair's_order": {"agree": 9, "disagree": 3, "too_close_to_tell": 3}}, "r²SCAN+rVV10 against rev-vdW-DF2": {"on_each_member's_sign": {"agree": 5, "disagree": 0, "too_close_to_tell": 1}, "on_each_pair's_order": {"agree": 13, "disagree": 0, "too_close_to_tell": 2}, "mean_difference": -0.005, "mean_absolute_difference_as_percent_of_the_mean_size": 22.1, "mean_absolute_difference_in_changes_between_members_as_percent_of_their_mean_size": 24.4}, "optB88-vdW against rev-vdW-DF2": {"on_each_member's_sign": {"agree": 5, "disagree": 0, "too_close_to_tell": 1}, "on_each_pair's_order": {"agree": 13, "disagree": 0, "too_close_to_tell": 2}, "mean_difference": 0.075, "mean_absolute_difference_as_percent_of_the_mean_size": 35.9, "mean_absolute_difference_in_changes_between_members_as_percent_of_their_mean_size": 28.6}, "RPBE against rev-vdW-DF2": {"on_each_member's_sign": {"agree": 5, "disagree": 1}, "on_each_pair's_order": {"agree": 10, "disagree": 2, "too_close_to_tell": 3}, "mean_difference": 0.143, "mean_absolute_difference_as_percent_of_the_mean_size": 65.6, "mean_absolute_difference_in_changes_between_members_as_percent_of_their_mean_size": 50.9}}}, {"quantity": "the barrier, as the rise from the reactants to the highest of them, the top and the products, in eV", "methods_and_checks": ["Plane-wave PAW DFT. rev-vdW-DF2 made the structures and vibrations, from starts that learned potentials proposed, and r²SCAN+rVV10, optB88-vdW and RPBE are single points on those structures. optB88-vdW is close kin to rev-vdW-DF2, so their agreement shows little, and RPBE has no dispersion, so it binds large fragments too weakly. A star marks what is adsorbed. Each fragment is alone in its cell on a clean face, where a film that grows is crowded and rough. Energies are electronic, with no zero-point energy unless they say so. Against 15 barriers of small molecules on Ru, Rh, Ir and NiAl, derived from measurements (three are those of functionals that match molecular beams, one of them RPBE), the mean absolute error was 0.41 eV (46% of the mean size) in rev-vdW-DF2, 0.50 (55%) in r²SCAN+rVV10, 0.35 (39%) in optB88-vdW and 0.16 (18%) in RPBE. On average rev-vdW-DF2 put the 7 from the gas 0.56 eV (77%) too low, the 5 splittings on the surface 0.29 eV (31%) too low and the 3 recombinations 0.28 eV (22%) too high. In rev-vdW-DF2, 29 differences between them of over 0.2 eV (0.87 on average) were 58% off, and 86% had the right sign. So rev-vdW-DF2 missed our pass mark (0.2 eV and 25%, with differences under 50% off and 85% right in sign). RPBE met it. Trends between faces are barely tested. No measured case had a halogen, a precursor or a large ligand, or was on Mo or a silicide."], "members": [{"member": "C54-TiSi₂(111)", "note": "CCHCHCCHC* moves an atom of the slab by 0.77 Å, so it doesn't simply lie on the face as that was cut. The top moves an atom of the slab by 0.84 Å, so it doesn't simply lie on the face as that was cut. ", "rev-vdW-DF2": 1.2, "r²SCAN+rVV10": 1.27, "optB88-vdW": 1.31, "RPBE": 1.53}, {"member": "Rh(111)", "rev-vdW-DF2": 0.88, "r²SCAN+rVV10": 0.96, "optB88-vdW": 0.93, "RPBE": 0.82}, {"member": "Ru(0001)", "rev-vdW-DF2": 0.53, "r²SCAN+rVV10": 0.5, "optB88-vdW": 0.61, "RPBE": 0.64}, {"member": "Ru(10-11)", "rev-vdW-DF2": 0.25, "r²SCAN+rVV10": 0.26, "optB88-vdW": 0.28, "RPBE": 0.27}, {"member": "RuAl(110)", "rev-vdW-DF2": 0.74, "r²SCAN+rVV10": 0.84, "optB88-vdW": 0.69, "RPBE": 0.84}, {"member": "tetragonal MoSi₂(110)", "rev-vdW-DF2": 0.97, "r²SCAN+rVV10": 1.02, "optB88-vdW": 0.99, "RPBE": 0.96}], "agreement": {"margin": 0.05, "all methods but RPBE": {"on_each_member's_sign": {"agree": 6, "disagree": 0}, "on_each_pair's_order": {"agree": 15, "disagree": 0}}, "all methods": {"on_each_member's_sign": {"agree": 6, "disagree": 0}, "on_each_pair's_order": {"agree": 14, "disagree": 0, "too_close_to_tell": 1}}, "r²SCAN+rVV10 against rev-vdW-DF2": {"on_each_member's_sign": {"agree": 6, "disagree": 0}, "on_each_pair's_order": {"agree": 15, "disagree": 0}, "mean_difference": 0.0467, "mean_absolute_difference_as_percent_of_the_mean_size": 7.4, "mean_absolute_difference_in_changes_between_members_as_percent_of_their_mean_size": 14.2}, "optB88-vdW against rev-vdW-DF2": {"on_each_member's_sign": {"agree": 6, "disagree": 0}, "on_each_pair's_order": {"agree": 15, "disagree": 0}, "mean_difference": 0.04, "mean_absolute_difference_as_percent_of_the_mean_size": 7.4, "mean_absolute_difference_in_changes_between_members_as_percent_of_their_mean_size": 16.1}, "RPBE against rev-vdW-DF2": {"on_each_member's_sign": {"agree": 6, "disagree": 0}, "on_each_pair's_order": {"agree": 14, "disagree": 0, "too_close_to_tell": 1}, "mean_difference": 0.0817, "mean_absolute_difference_as_percent_of_the_mean_size": 13.8, "mean_absolute_difference_in_changes_between_members_as_percent_of_their_mean_size": 38.5}}}]}